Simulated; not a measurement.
{"material": "amorphous Si₀.₈Ca₀.₂O₁.₈ on 4H-SiC", "family": "amorphous insulators on GaN and silicon carbide", "design": {"channel": "4H-SiC", "host": "Si", "guest": "Ca", "share": 0.2, "nitrogen": 0}, "what": "band alignment of amorphous Si₀.₈Ca₀.₂O₁.₈ on 4H-SiC(0001)", "method": "The line-up is the mean of 10 stacks in r²SCAN, and the insulator's edges are the median of 6 vibrating cells in dielectric-dependent PBE0. All were quenched with the learned potential PET-MAD. The channel's edges are HSE06's, with spin–orbit coupling. The code is our DFT code, but for the channel's lattice and spin–orbit shift and the permittivity, which are VASP's. The interfaces are abrupt, with no interlayer. A stack has a gap if r²SCAN gives it over 0.3 eV at its one k-point. The others are averaged in, and the barriers are unsound if they are the majority. The optical permittivity is from r²SCAN in VASP.", "check_against_measurements": {"summary": "Barriers for holes were compared with 18 photoemission values from three groups, mostly of simple oxides on GaN. A change of insulator within one group's values was 0.63 eV off, against 1.03 eV for predicting no change, but among the metal oxides alone it was hardly better than predicting no change. Barriers for electrons failed the same check (1.6 eV off, no better than no change), and oxynitrides, the interface's own dipole and the other properties are unchecked.", "properties": {"barrier for holes": {"bar": "missed, with an error in a change of 0.63 eV, where 0.5 was allowed and predicting no change gives 1.03", "least_change_taken_as_resolved": "0.65 eV"}}, "failed": {"barrier for electrons": "an error in a change of 1.63 eV, against a bar of 0.50 and 1.60 for predicting no change"}}, "known_limit": "Against 12 measured cases on GaN and SiC, ten of this method's conduction edges were within about 0.8 eV, as often high as low. MgO's was about 3 eV too low, and that of an oxide of Al and Ti 1.5 eV too high. So a change in the barrier for electrons between insulators was no better than predicting none.", "caveats": ["By our own rule, a cell is partly crystallised if its cations' strongest Bragg peak is over half a perfect crystal's. Glassy ones have 0.15 to 0.4 of it, and some lie between.", "The hybrid's gaps of these glasses can miss those of real films by about 2 eV either way. Silica's is 9.9 eV against a measured 8.9 (Afanas'ev and Stesmans, 2000), and MgO's barriers on GaN are 2.3 eV for holes and 0.1 for electrons, against a measured 1.2 and 2.8 (Supardan and colleagues, 2019)."], "against_photoemission": "This very pair wasn't compared. In the check's SiO₂ on 4H-SiC, the insulator's conduction edge over the channel's valence edge is 0.13 eV above one group's measured value, and the barrier for holes is 0.88 eV above one group's measured value. This design may miss by another amount.", "percent_of_stacks_with_a_gap": 90.0, "channel_gap_ev": 3.137, "values": {"electron_barrier_ev": 2.667, "hole_barrier_ev": 2.568, "insulator_gap_ev": 8.372, "density_g_cm3": 2.312, "optical_permittivity": 2.234}, "standard_errors_of_sampling": {"electron_barrier_ev": 0.202, "hole_barrier_ev": 0.204, "insulator_gap_ev": 0.064, "density_g_cm3": 0.029, "optical_permittivity": 0.018}, "partly_crystallised_but_counted_with_the_rest": {"stacks": "0 of 10", "cells_of_the_glass": "0 of 6"}, "definitions": "The barrier for holes is the channel's valence edge less the insulator's, and that for electrons is the insulator's conduction edge less the channel's. By our own rule, the glass's valence edge passes over one filled level for every 20 anions, which in oxides usually puts it 0.2 to 0.7 eV under the highest, and with nitrogen can put it further. Its conduction edge passes over up to as many empty levels that are spread over fewer than ten atoms.", "run_times": ["r²SCAN and HSE06 on the channel's crystal in our DFT code (8 atoms): 8 s on 16 vCPUs (Intel Xeon).", "melt, quench and vibrations of the glass with PET-MAD, 6 runs (112 atoms): 963 to 2,879 s each on 4 vCPUs (AMD EPYC, Intel Xeon).", "r²SCAN relaxation of the glass in our DFT code, 6 runs (112 atoms): 143 to 340 s each on 16 vCPUs (AMD EPYC).", "levels of the glass in our DFT code, once with HSE06 and twice with dielectric-dependent PBE0, 6 runs (112 atoms): 212 to 683 s each on 16 vCPUs (AMD EPYC, Intel Xeon).", "melt and quench of the insulator on the channel with PET-MAD, 10 runs (292 atoms): 801 to 4,091 s each on 16 vCPUs (AMD EPYC, Intel Xeon).", "r²SCAN relaxation of the stack in our DFT code, 10 runs (388 atoms): 167 to 301 s each on 16 vCPUs (AMD EPYC)."]}